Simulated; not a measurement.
{"formula": "Li2SnSe3", "space_group": "Cc", "property": "spin–orbit splittings at the band edges", "method": {"name": "r²SCAN with spin–orbit coupling", "program": "dft", "known_error": "In our tests on 11 semiconductors with no atom heavier than tellurium, r²SCAN's split-off energies were typically 5% under the measured ones (in Carrier and Wei, arXiv:cond-mat/0403409), while its gaps are usually too narrow, and its spin splittings have had only one test against measurement (Sakano et al., arXiv:1205.3005)."}, "notes": ["The bands, and so the gap, were made self-consistent with spin–orbit coupling, with no atom moved.", "The remaining notes are on the crystal's structure and ground state.", "The gap in r²SCAN+rVV10 is typically 20 to 30% too narrow, by our tests."], "structure": {"cell": {"a": 12.522, "b": 7.21, "c": 7.826, "beta": 120.98}, "sites": [["Li", "4a", 0, 0.0658, 0], ["Li", "4a", 0.1739, 0.4123, 0.5264], ["Sn", "4a", 0.3172, 0.0852, -0.0068], ["Se", "4a", 0.1235, 0.0972, 0.3746], ["Se", "4a", 0.2921, 0.4174, 0.897], ["Se", "4a", 0.4575, 0.0797, 0.3828]], "relaxed_in": "r²SCAN+rVV10", "starting_structure": "a measured one from the Crystallography Open Database"}, "values": {"r²SCAN_gap_without_the_coupling_eV": 1.71, "r²SCAN_gap_with_the_coupling_eV": 1.64, "valence_top_at": "Γ", "conduction_bottom_at": "Γ", "valence_split_off_energy_eV": 0.34, "valence_spin_splitting_meV": 0, "valence_spin_splitting_coefficient_α_eV_Å": 0.08, "conduction_spin_splitting_meV": 0, "conduction_spin_splitting_coefficient_α_eV_Å": 0.09}, "ground_state": {"method": "r²SCAN+rVV10", "program": "dft", "energy_above_hull_meV_per_atom": 0, "magnetic_order": "none"}, "notes_on_the_results": {"notes": ["Without the coupling, the valence edge at Γ has three levels within 248 meV. With it, the second pair of levels there lies 187 meV lower than the first, and the third 477 meV lower. That fits one threefold level which the crystal field has split, with a split-off energy of 342 meV, though the levels' orbitals weren't examined.", "Without the coupling, the conduction edge isn't a threefold level that lies clear of the other bands, so it gets no split-off energy.", "Spins at the valence edge: the band's two branches lie within 1 meV of each other. Near Γ they part by 2αk, with a linear coefficient α of 0.08 eV Å along [2 0 −1], under 0.05 along [0 1 0], and next to nothing at right angles to both. The spins keep mostly to one axis, along [0 1 0]. Their component along it makes up 94% of their squared length, with each direction of k weighted by its splitting squared. Rashba's pattern makes up 64% of the spins' squared length, with the same weights.", "Spins at the conduction edge: the band's two branches lie within 1 meV of each other. Near Γ they part by 2αk, with a linear coefficient α of 0.09 eV Å roughly along [1 0 3], 0.07 along [0 1 0], and next to nothing at right angles to both. The spins mix Rashba's pattern with Dresselhaus's. Their component along any one axis makes up at most 64% of their squared length, with each direction of k weighted by its splitting squared. Rashba's pattern makes up 32% of the spins' squared length, with the same weights."]}, "run_times": {"this_property": ["r²SCAN single point, 2 runs (12 atoms): 12 s (36 k-points) and 18 s (5×5×5 k-mesh) on 4 vCPUs (AMD EPYC 9R45).", "r²SCAN single point with band energies, 2 runs (12 atoms, 36 k-points): 23 s (bands at 5 k-points) and 43 s (bands at 75 k-points) on 4 vCPUs (Intel Xeon).", "r²SCAN+SOC single point with band energies (12 atoms, 36 k-points, with a search for the band edges over many further k-points): 57 s on 16 vCPUs (AMD EPYC).", "Together these used 22 vCPU-minutes."]}}